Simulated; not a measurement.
{"material": "amorphous SiO₂/largely crystalline HfO₂ with an oxide layer of 50% Ag and 50% V", "family": "dipole layers between amorphous silica and largely crystalline hafnia", "design": {"dopant": "Ag", "codopant": "V", "share": 50}, "added_cations_1e14_per_cm2": {"Ag": 3.63, "V": 3.63}, "method": "Learned potentials made this structure. NEP89 quenched the two films, and PET-MAD relaxed them, and then, with every mass set to 25 u, melted the middle of the stack at 5000 K, held it at 3200 K for 4.5 ps, cooled it to 1400 K in 9 ps and then to 100 K, and relaxed it. r²SCAN at 500 eV (PAW, Γ point, dipole correction) then relaxed it for up to 12 steps, towards 0.12 eV/Å. Atoms tagged 0 stayed where the potentials put them, and those tagged 2 moved as one body. The undoped stacks' and crystalline oxides' values were calculated beforehand in the DFT code, with the same PAW files. A threshold shift is the vacuum step of a blank, which is the same stack with a layer of HfO₂, less this stack's.", "check_against_measurements": "This method missed its check: for six elements, differences between mean shifts were 0.32 V off, where 0.25 was allowed and predicting no change gives 0.44. That supports a large change's direction, and not its size. The other quantities are unchecked. No measured shift was compared for Ag. No measured shift was compared for V.", "limits": "There is no silicon channel, gate metal or fixed charge, and the layer was put at the interface by hand. The potentials have no explicit long-range electrostatics. PET-MAD's energies favour large dipoles more than r²SCAN's do, so it probably exaggerates differences between layers. The slab's free faces can set its gap. The melt's height is fixed by an assumed volume for each oxide, which the added thickness mostly repeats.", "note": "This is one small glass. Its step scatters from glass to glass by 0.6 to 1.2 V, depending on the layer, so only the mean of many is a prediction. A state's shares are as the DFT code divides it among the atoms, and another division would give other shares.", "zero_of_the_shifts": "The blank only adds HfO₂ to HfO₂, which should shift nothing, yet its vacuum step lies 0.26 ± 0.05 V from that of the stack with no layer, for an unknown cause. So the zero of these shifts is unsure by about that much, and those from the blank were mostly more negative than the measured ones.", "threshold_shift_of_all_cells_V": {"mean": -0.588, "standard_error": 0.077, "cells": 123, "mean_from_the_stack_with_no_layer": -0.32}, "r2SCAN": {"vacuum_step_hafnia_less_silica_eV": -0.994, "slab_gap_eV": 2.664, "highest_filled_state_shares": {"O": 0.4, "Si": 0.0, "Hf": 0.01, "V": 0.05, "Ag": 0.55}, "lowest_empty_state_shares": {"O": 0.25, "Si": 0.0, "Hf": 0.04, "V": 0.69, "Ag": 0.02}, "threshold_shift_V": -0.526, "largest_force_left_eV_per_angstrom": 0.117, "dopants": {"Ag": {"effective_coordination_number": 2.69, "oxygen_bond_angstrom": 2.234, "share_of_its_oxygens_on_Si": 0.18, "share_of_its_oxygens_on_Hf": 0.64}, "V": {"effective_coordination_number": 3.74, "oxygen_bond_angstrom": 1.706, "share_of_its_oxygens_on_Si": 0.06, "share_of_its_oxygens_on_Hf": 0.69}}, "Si_O_Si_bridges": 47, "oxygens_on_one_Si": 3, "O_O_bonds": 0}, "structure_from_the_learned_potentials": {"cell_angstrom": [10.5, 10.5, 30.0], "elements": "O Si O Si O O O Si O O Si Si O O Si Si O Si O Si O O O O O O Si O O Si Si O Si O O O O O O O O O Si O Si Si Si Si O O O O O O O O Si Si O O O O Si Si O O Si O O O O Si O O Hf O Hf O O O O O O O Hf Hf O Hf O O O O O O O O O O O Hf O Hf O O O Hf Hf O Hf O Hf O O O O Hf O O O O O Hf Hf Hf O Hf O Hf O O O O O Hf Hf O Hf Hf Hf O Hf O Hf O V O O O V Ag Ag O Ag O O Ag O V O O V O O O", "tags": "10011010111001110001011000111001110010000001100101111000100010110011111012112111111111122212211122222221211122212221212122211111222121122221112211111111111111111111", "positions_angstrom": [[7.214, 10.175, 10.967], [8.084, 5.656, 6.906], [2.458, 1.23, 8.102], [0.737, 1.613, 12.19], [4.087, 6.209, 10.27], [4.621, 7.228, 5.811], [2.578, 3.111, 10.128], [8.967, 0.831, 7.49], [3.758, 7.215, 12.787], [6.087, 7.93, 10.622], [3.041, 3.357, 11.661], [7.81, 8.662, 7.107], [7.625, 8.585, 8.74], [8.407, 6.633, 10.88], [3.104, 6.366, 11.56], [6.614, 9.229, 9.811], [8.011, 5.58, 8.534], [2.859, 3.557, 6.073], [8.404, 7.239, 6.579], [7.229, 7.345, 11.614], [5.014, 1.647, 7.548], [7.803, 8.437, 12.629], [10.013, 2.668, 12.267], [6.356, 9.006, 6.475], [0.539, 3.223, 8.27], [4.599, 8.04, 8.274], [5.983, 2.28, 11.618], [9.296, 4.322, 10.494], [6.71, 4.306, 19.147], [5.016, 5.669, 6.225], [3.93, 6.607, 8.7], [8.274, 0.15, 13.329], [1.234, 7.39, 9.53], [2.725, 4.887, 12.089], [9.648, 1.973, 6.541], [4.716, 5.544, 7.802], [0.949, 0.957, 10.696], [10.43, 6.488, 9.258], [6.643, 5.344, 6.141], [5.637, 10.237, 9.064], [2.336, 6.854, 8.458], [2.965, 3.714, 7.684], [6.07, 1.26, 8.695], [7.363, 3.054, 11.87], [5.192, 7.557, 13.45], [10.417, 3.417, 6.751], [4.815, 8.59, 6.745], [9.672, 9.855, 12.956], [9.85, 0.458, 8.784], [9.845, 9.56, 11.314], [0.404, 0.416, 13.21], [2.143, 2.348, 12.571], [1.778, 7.136, 11.048], [3.967, 4.629, 5.478], [7.546, 1.38, 8.048], [0.984, 8.976, 9.35], [6.93, 10.01, 12.606], [3.644, 0.997, 6.96], [3.87, 9.921, 6.53], [9.304, 4.615, 6.521], [4.611, 3.094, 11.987], [1.226, 3.705, 5.769], [9.08, 5.729, 9.738], [8.838, 3.724, 11.946], [8.76, 9.914, 6.702], [3.258, 1.998, 5.713], [0.125, 10.212, 10.02], [5.565, 9.13, 13.234], [5.885, 2.136, 10.014], [8.644, 4.849, 13.095], [4.687, 2.576, 20.698], [2.073, 2.758, 8.636], [6.45, 4.011, 14.978], [3.214, 9.068, 22.7], [10.344, 0.992, 20.47], [8.457, 7.669, 20.748], [1.462, 7.954, 22.986], [1.468, 7.685, 20.86], [1.854, 10.1, 17.659], [5.162, 2.552, 17.225], [3.082, 4.774, 18.765], [1.434, 2.452, 20.794], [1.605, 10.372, 20.448], [8.478, 2.978, 17.27], [3.263, 1.125, 20.484], [8.526, 3.575, 19.308], [4.514, 10.236, 20.174], [10.213, 0.041, 24.089], [8.462, 4.138, 24.515], [4.96, 4.138, 24.522], [4.491, 9.956, 17.377], [8.464, 1.332, 24.464], [1.465, 9.392, 24.513], [5.532, 6.943, 14.893], [1.483, 5.16, 20.591], [6.714, 7.292, 18.767], [10.212, 9.068, 22.7], [8.461, 9.39, 24.515], [4.962, 6.581, 24.465], [3.214, 5.288, 24.091], [10.21, 1.291, 22.504], [3.214, 0.037, 24.092], [1.459, 6.582, 24.458], [10.336, 7.411, 18.828], [1.458, 1.334, 24.461], [10.209, 6.2, 20.439], [6.678, 6.132, 20.428], [8.69, 2.251, 20.758], [6.713, 0.039, 24.091], [3.215, 3.818, 22.7], [8.461, 2.703, 22.989], [5.02, 7.677, 20.796], [6.708, 3.819, 22.701], [3.214, 1.291, 22.509], [4.963, 9.389, 24.518], [7.306, 5.616, 14.332], [6.707, 6.542, 22.509], [3.17, 7.775, 18.806], [6.71, 9.07, 22.699], [10.167, 4.678, 18.958], [10.212, 6.54, 22.505], [8.461, 7.954, 22.989], [6.711, 5.287, 24.093], [1.271, 8.824, 19.148], [10.441, 2.038, 18.735], [8.444, 8.527, 18.798], [9.838, 9.872, 19.45], [3.179, 6.336, 20.346], [1.465, 4.14, 24.515], [3.214, 6.542, 22.507], [4.966, 1.332, 24.467], [6.964, 9.856, 18.745], [8.464, 6.579, 24.459], [4.793, 3.693, 19.022], [1.427, 3.678, 19.067], [10.214, 3.816, 22.7], [4.962, 7.951, 22.99], [1.464, 2.702, 22.987], [10.213, 5.288, 24.088], [8.467, 5.116, 20.716], [5.204, 8.847, 19.042], [0.958, 3.513, 16.912], [4.962, 2.701, 22.992], [6.711, 1.293, 22.507], [9.796, 7.808, 15.569], [10.012, 8.66, 14.03], [3.606, 4.028, 15.281], [2.997, 1.997, 18.593], [10.13, 2.395, 16.973], [4.255, 1.028, 14.04], [1.948, 5.365, 15.791], [6.277, 6.446, 12.632], [4.075, 7.153, 16.694], [5.12, 5.135, 17.196], [3.001, 1.058, 15.726], [7.013, 1.23, 17.673], [5.926, 0.965, 12.597], [3.195, 0.593, 17.265], [8.645, 6.5, 15.428], [9.093, 8.725, 16.836], [5.054, 3.9, 16.071], [10.193, 1.181, 15.959], [0.746, 7.156, 16.008], [4.854, 5.213, 20.496]]}, "structure_after_r2SCAN": {"cell_angstrom": [10.5, 10.5, 30.0], "elements": "O Si O Si O O O Si O O Si Si O O Si Si O Si O Si O O O O O O Si O O Si Si O Si O O O O O O O O O Si O Si Si Si Si O O O O O O O O Si Si O O O O Si Si O O Si O O O O Si O O Hf O Hf O O O O O O O Hf Hf O Hf O O O O O O O O O O O Hf O Hf O O O Hf Hf O Hf O Hf O O O O Hf O O O O O Hf Hf Hf O Hf O Hf O O O O O Hf Hf O Hf Hf Hf O Hf O Hf O V O O O V Ag Ag O Ag O O Ag O V O O V O O O", "tags": "10011010111001110001011000111001110010000001100101111000100010110011111012112111111111122212211122222221211122212221212122211111222121122221112211111111111111111111", "positions_angstrom": [[7.245, 10.168, 10.962], [8.084, 5.656, 6.906], [2.458, 1.23, 8.102], [0.766, 1.627, 12.18], [4.1, 6.212, 10.267], [4.621, 7.228, 5.811], [2.594, 3.119, 10.122], [8.967, 0.831, 7.49], [3.793, 7.214, 12.787], [6.083, 7.942, 10.621], [3.071, 3.359, 11.655], [7.81, 8.662, 7.107], [7.625, 8.585, 8.74], [8.407, 6.64, 10.86], [3.125, 6.368, 11.564], [6.621, 9.235, 9.812], [8.011, 5.58, 8.534], [2.859, 3.557, 6.073], [8.404, 7.239, 6.579], [7.225, 7.336, 11.598], [5.014, 1.647, 7.548], [7.815, 8.413, 12.62], [10.048, 2.687, 12.262], [6.356, 9.006, 6.475], [0.539, 3.223, 8.27], [4.599, 8.04, 8.274], [6.023, 2.289, 11.612], [9.308, 4.323, 10.478], [7.035, 4.285, 19.196], [5.016, 5.669, 6.225], [3.93, 6.607, 8.7], [8.308, 0.12, 13.344], [1.236, 7.389, 9.534], [2.759, 4.886, 12.094], [9.648, 1.973, 6.541], [4.716, 5.544, 7.802], [0.962, 0.966, 10.684], [10.43, 6.488, 9.258], [6.643, 5.344, 6.141], [5.637, 10.237, 9.064], [2.336, 6.854, 8.458], [2.965, 3.714, 7.684], [6.07, 1.26, 8.695], [7.398, 3.066, 11.871], [5.232, 7.55, 13.446], [10.417, 3.417, 6.751], [4.815, 8.59, 6.745], [9.725, 9.865, 12.963], [9.85, 0.458, 8.784], [9.869, 9.569, 11.322], [0.438, 0.438, 13.206], [2.175, 2.349, 12.56], [1.793, 7.131, 11.047], [3.967, 4.629, 5.478], [7.546, 1.38, 8.048], [0.984, 8.976, 9.35], [6.968, 9.994, 12.603], [3.644, 0.997, 6.96], [3.87, 9.921, 6.53], [9.304, 4.615, 6.521], [4.643, 3.093, 11.972], [1.226, 3.705, 5.769], [9.083, 5.731, 9.734], [8.871, 3.74, 11.94], [8.76, 9.914, 6.702], [3.258, 1.998, 5.713], [0.132, 10.217, 10.018], [5.601, 9.128, 13.234], [5.913, 2.141, 10.01], [8.695, 4.89, 13.063], [5.008, 2.505, 20.719], [2.073, 2.758, 8.636], [6.683, 4.01, 14.99], [3.537, 8.99, 22.743], [10.663, 0.944, 20.509], [8.773, 7.607, 20.788], [1.785, 7.876, 23.028], [1.775, 7.612, 20.897], [2.078, 9.993, 17.65], [5.49, 2.551, 17.282], [3.408, 4.702, 18.818], [1.756, 2.386, 20.838], [1.93, 10.317, 20.45], [8.786, 2.976, 17.316], [3.593, 1.052, 20.535], [8.844, 3.534, 19.365], [4.85, 10.155, 20.291], [10.535, -0.038, 24.131], [8.784, 4.06, 24.557], [5.283, 4.06, 24.564], [4.742, 9.927, 17.469], [8.787, 1.254, 24.506], [1.787, 9.314, 24.555], [5.618, 6.949, 14.888], [1.802, 5.094, 20.633], [7.026, 7.26, 18.819], [10.534, 8.99, 22.742], [8.784, 9.312, 24.557], [5.284, 6.503, 24.507], [3.536, 5.21, 24.133], [10.532, 1.213, 22.546], [3.537, -0.041, 24.134], [1.782, 6.504, 24.5], [10.63, 7.36, 18.852], [1.781, 1.256, 24.503], [10.525, 6.146, 20.477], [6.998, 6.082, 20.475], [9.012, 2.198, 20.804], [7.035, -0.04, 24.133], [3.537, 3.74, 22.742], [8.783, 2.624, 23.031], [5.335, 7.602, 20.836], [7.031, 3.741, 22.744], [3.537, 1.213, 22.551], [5.285, 9.311, 24.56], [7.396, 5.664, 14.328], [7.03, 6.464, 22.551], [3.476, 7.725, 18.853], [7.032, 8.992, 22.741], [10.486, 4.628, 19.014], [10.534, 6.462, 22.547], [8.784, 7.875, 23.031], [7.033, 5.209, 24.135], [1.568, 8.762, 19.199], [10.739, 1.987, 18.765], [8.748, 8.487, 18.842], [10.129, 9.814, 19.527], [3.5, 6.266, 20.392], [1.788, 4.062, 24.557], [3.536, 6.463, 22.549], [5.288, 1.254, 24.509], [7.263, 9.824, 18.778], [8.786, 6.501, 24.501], [5.139, 3.654, 19.076], [1.746, 3.618, 19.114], [10.536, 3.738, 22.742], [5.285, 7.873, 23.032], [1.786, 2.624, 23.03], [10.536, 5.21, 24.13], [8.789, 5.058, 20.773], [5.513, 8.81, 19.102], [1.288, 3.488, 16.977], [5.284, 2.623, 23.034], [7.033, 1.215, 22.549], [9.972, 7.776, 15.543], [10.084, 8.655, 14.005], [3.868, 3.971, 15.351], [3.272, 1.872, 18.625], [10.435, 2.397, 17.005], [4.415, 1.131, 14.092], [2.2, 5.33, 15.756], [6.289, 6.43, 12.615], [4.274, 7.142, 16.743], [5.421, 5.133, 17.239], [3.231, 1.039, 15.788], [7.41, 1.183, 17.692], [5.981, 0.968, 12.583], [3.411, 0.513, 17.313], [8.77, 6.515, 15.41], [9.365, 8.681, 16.859], [5.329, 3.888, 16.133], [10.482, 1.203, 15.968], [0.924, 7.07, 15.882], [5.175, 5.148, 20.558]]}, "run_times": ["melt and quench of 2 cells with the learned potential PET-MAD, 64 runs (164 atoms): 2,254 to 5,257 s each on 4 vCPUs (AMD EPYC, Intel Xeon).", "r²SCAN relaxation, 126 runs (164 atoms): 85 to 1,202 s each on 16 vCPUs (AMD EPYC, Intel Xeon).", "HSE06 single point, 4 runs (164 atoms): 884 to 1,703 s each on 16 vCPUs (Intel Xeon)."]}